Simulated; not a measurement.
{"formula": "LaBiCu2O2Se2", "space_group": "P4mm", "property": "point defect", "of": {"defect": "O vacancy"}, "method": {"name": "HSE06 supercell at one k-point, with the atoms held where r²SCAN left them after a search in PBEsol, and corrected for its size", "program": "VASP 6.6.1, with our DFT code for the band gap and the permittivities, and pydefect 0.10.1 for the correction", "known_error": "Seven anion vacancies' levels were 0.5 eV from measured ones on average."}, "notes": ["The remaining notes are on the crystal's structure and ground state.", "r²SCAN binds monovalent Cu in oxides too weakly against divalent Cu and the metal, by about 0.1 eV for each Cu atom in our test against measurement. So it makes Cu₂O unstable against CuO and Cu, though the real one is stable.", "The ground state's two gaps alone don't show whether spin–orbit coupling has inverted the bands.", "r²SCAN puts Cu's and Ag's filled d levels too high, so such a compound's gap is typically 0.6 to 1.1 eV too narrow, and can close.", "With spin–orbit coupling a gap in r²SCAN is usually too narrow, unless the bands are inverted, so it needn't be nearer the real one than the gap without."], "caution": "Some of these results are doubtful; see the notes after them.", "structure": {"cell": {"a": 3.994, "c": 8.902}, "sites": [["La", "1a", 0, 0, 0], ["Bi", "1b", 0.5, 0.5, 0.2795], ["Cu", "2c", 0.5, 0, 0.6483], ["O", "2c", 0.5, 0, 0.1498], ["Se", "1a", 0, 0, 0.4843], ["Se", "1b", 0.5, 0.5, 0.8223]], "relaxed_in": "r²SCAN", "starting_structure": "a calculated one from the Open Quantum Materials Database"}, "values": {"host_band_gap_eV": 1.01, "stable_charges": [2, 0], "further_charges_may_be_stable": true, "transition_levels": [{"charges": "+2/0", "above_valence_band_eV": 0.55, "below_conduction_band_eV": 0.46}]}, "ground_state": {"method": "r²SCAN", "program": "our DFT code", "energy_above_hull_meV_per_atom": 8, "magnetic_order": "none"}, "notes_on_the_results": {"notes": ["Charges from +2 to 0 were calculated, in a supercell of 64 atoms whose images lie 11.3 Å apart. There, at one mean-value k-point, away from Γ, VASP relaxed six defect structures with PBEsol, and then, with r²SCAN, the best at each charge that the defect held. A relaxation stops, often at its first step in the second functional, once it is predicted to gain under 4 meV more in the first or 8 meV in the second, and that gain is counted. One that runs out of steps may have up to 50 meV left. The size correction (after Kumagai and Oba) uses a static permittivity of 23 to 63 by axis, from our DFT code's perturbation theory with r²SCAN. That functional gives this crystal a direct gap of only 0.48 eV, so the permittivity is a rough one, from a coarse k-mesh that avoids the points of high symmetry.", "VASP then ran HSE06 on three of the defect's structures and on the perfect cell, with the atoms held. Those are the states that were stable in r²SCAN or might become so, and the hybrid hasn't tested any other charge. The valence-band top is the perfect cell's highest level, moved by r²SCAN's step from its k-point to the true top, and the gap of 1.0 eV is HSE06's by our DFT code. These values leave out spin–orbit coupling, which narrows the ground state's gap by 0.22 eV.", "As the Fermi level rises through the gap, the defect's charge goes from +2 to 0. (+2/0) lies 0.55 eV above the valence-band top and 0.46 eV below the conduction-band bottom. It takes more than one electron at once (negative U), and there the charge +1 lies 0.18 eV higher. No negative state was found to be stable in the gap.", "Counting from the valence-band top, the study from r²SCAN's energies, in the same gap, has (+2/0) unsettled at 0.63 eV.", "At a charge of +2, its 2 nearest Bi (at first 2.31 Å away) move about 0.4 Å outwards, and its 2 nearest La (at first 2.40 Å away) move about 0.1 Å outwards. At a charge of 0, its 2 nearest Bi (at first 2.31 Å away) move about 0.25 Å inwards, and its 2 nearest La (at first 2.40 Å away) move about 0.1 Å outwards.", "No run was made at a negative charge, since the search stops where PBEsol shows no level of the defect's own for more electrons, so such a state isn't ruled out. Not every starting structure settled in the search for a distortion that traps an electron at a charge of +2, so a lower state at a charge of +1 may have been missed."]}, "run_times": {"this_property": ["Our DFT code, r²SCAN single point, 2 runs (8 atoms): 7 s (64 k-points) and 7 s (294 k-points) on 4 vCPUs (AMD EPYC).", "Our DFT code, HSE06 single point with band energies (8 atoms, 147 k-points, bands at 1 k-point): 56 s on 16 vCPUs (AMD EPYC).", "Our DFT code, r²SCAN single point with band energies (8 atoms, 128 k-points, bands at 4 k-points): 9 s on 4 vCPUs (AMD EPYC).", "Our DFT code, r²SCAN DFPT permittivity and Born charges with their ground state (8 atoms, 64 k-points): 4.7 min on 4 vCPUs (AMD EPYC).", "Our DFT code, r²SCAN DFPT Γ-point phonons with their ground state (8 atoms, 64 k-points): 21 min on 4 vCPUs (AMD EPYC).", "pydefect, finite-size charge corrections, 8 runs: 2 to 3 s each on 4 vCPUs (AMD EPYC), summing to 22 s.", "Its runs, timed or not, include those on the perfect crystal, and the semilocal search for the defect's structures."]}}